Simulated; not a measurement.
{"material": "amorphous Ge₁₄Sb₁₄As₈Te₆₄", "family": "selector and phase-change alloys", "design": {"base": "Te", "second": "Ge", "second_percent": 14, "third": "Sb", "third_percent": 14, "fourth": "As", "fourth_percent": 8}, "nominal_atomic_percent": {"As": 8.0, "Ge": 14.0, "Sb": 14.0, "Te": 64.0}, "method": "A learned potential (a NEP) cooled 6 melts of about 100 atoms (starting temperature 1200 K) at 0.7 K/ps, under 0.3 GPa, and another, PET-MAD, annealed them. r²SCAN+rVV10 then relaxed each glass's atoms and volume at 0 K. The melts were cooled under a load, which was chosen to bring six trial glasses near their measured densities. So fast a quench leaves more disorder than a real glass has, and the composition may really crystallise or unmix. The cells were relaxed in r²SCAN+rVV10 at one k-point, without spin, first by VASP and then more tightly by our DFT code, which moved a cell's atoms by up to 0.38 Å. The density, the neighbours, the spectrum and HSE06's levels are our DFT code's, of the cells as it left them. The moduli, the formation energy and any dielectric constant are VASP's, of the cells as VASP had left them. A cell counts as relaxed if no force is over 0.15 eV/Å. A learned potential proposes how the ions follow a strain or a field, and directions in which it slides are pinned. That can leave one cell's modulus a fifth too high. The moduli are Voigt's averages, an upper bound. Neighbours are counted within 0.4 Å of the sum of their covalent radii but not across four-membered rings, and their means are over the atoms. The mean bond length averages each kind of bond's median. The formation energy is from the elements' crystals and molecules, whose runs had their own cutoff and k-meshes, with no correction. The electrons' responses are plain r²SCAN's. The spectrum is our DFT code's, of independent electrons on a 2×2×2 mesh, with the empty bands raised by HSE06's shift. Tauc's line is fitted where α is 100,000 to 400,000 per cm. The index is at 1550 nm, from that spectrum alone. The index leaves out the defects' absorption, below the Tauc gap or under 0.25 eV in r²SCAN. From that cut up to the foot of the range of Tauc's fit, or to 0.2 eV above the cut if that is higher, ε₂ is capped by a curve of Tauc's form, (1 − cut/E)², which is scaled to meet the spectrum there, so that ε₂ falls to zero with no step. That shape is a choice. The index's standard error holds the cut and the cap still. A nearly gapless cell's index can be a fifth from the others'. In plain r²SCAN the mean gap of the cells is 0.52 eV at Γ, but 0.37 eV on the spectrum's mesh, so a gap at Γ can overstate a cell's band gap.", "check_against_measurements": {"summary": "Against measurements on chalcogenide films and glasses, this method's mean error, and its root-mean-square error in a change, were: density 3% low and 4% (32 cases, and 1 with no value); Young's modulus 14% low and 20% (32 cases); index 7% high and 11% (18 cases); dielectric constant κ 4% high and 24% (8 cases, and 2 with no value); Tauc gap 22% low and 29% (27 cases). Over amorphous materials of all sorts, they were 1% high and 2% for 50 bond lengths, and 1% high and 13% for 53 coordination numbers. Between like materials the Tauc gap did no better than predicting no change. There were too few cases to judge dielectric constant κ. No formation energy or thermal conductivity was compared. The check didn't have the cap on the spectrum, or our DFT code's relaxation, spectra and levels, so the errors with those are untested.", "properties": {"density": {"bar": "met", "least_change_taken_as_resolved": "10%"}, "Young's modulus": {"bar": "missed, with an error in a change of 20%, against a bar of 13% and 44% for predicting no change", "least_change_taken_as_resolved": "22%"}, "refractive index": {"bar": "missed, with an error in a change of 11%, against a bar of 3.5% and 22% for predicting no change", "least_change_taken_as_resolved": "13%"}, "mean bond length": {"bar": "missed, with an error in a change of 2.7% among films, against a bar of 2% and 22% for predicting no change", "least_change_taken_as_resolved": "4%"}, "mean coordination number": {"bar": "missed, with an error in a change of 13% (15% among films), against a bar of 10% and 69% for predicting no change", "least_change_taken_as_resolved": "17%"}}, "failed": {"Tauc gap, between like materials": "an error in a change of 29%, against a bar of 9% and 24% for predicting no change"}}, "density_g_per_cm3": {"mean": 5.589, "standard_error": 0.012, "cells": 6}, "youngs_modulus_gpa": null, "refractive_index": {"mean": 4.602, "standard_error": 0.092, "cells": 6}, "tauc_gap_ev": {"mean": 0.695, "standard_error": 0.037, "cells": 6}, "mean_coordination": {"mean": 2.637, "standard_error": 0.029, "cells": 6}, "mean_bond_length_angstrom": {"mean": 2.755, "standard_error": 0.007, "cells": 6}, "formation_energy_ev_per_atom": {"mean": 0.048, "standard_error": 0.002, "cells": 6}, "reuss_lower_bound_on_youngs_modulus_gpa": null, "neighbours": {"As": {"As": {"number": 0.708, "median_distance_angstrom": 2.496}, "Ge": {"number": 0.396, "median_distance_angstrom": 2.483}, "Sb": {"number": 0.167, "median_distance_angstrom": 2.729}, "Te": {"number": 1.729, "median_distance_angstrom": 2.657}}, "Ge": {"As": {"number": 0.226, "median_distance_angstrom": 2.483}, "Ge": {"number": 0.071, "median_distance_angstrom": 2.638}, "Te": {"number": 3.321, "median_distance_angstrom": 2.647}}, "Sb": {"As": {"number": 0.095, "median_distance_angstrom": 2.729}, "Sb": {"number": 0.024, "median_distance_angstrom": 2.934}, "Te": {"number": 3.214, "median_distance_angstrom": 2.905}}, "Te": {"As": {"number": 0.216, "median_distance_angstrom": 2.657}, "Ge": {"number": 0.727, "median_distance_angstrom": 2.647}, "Sb": {"number": 0.703, "median_distance_angstrom": 2.905}, "Te": {"number": 0.578, "median_distance_angstrom": 2.826}}}, "spectrum": {"note": "Near and below the gap it includes the defect states that so fast a quench leaves. There one cell's transition can dominate, and so coarse a mesh can exaggerate it.", "photon_energy_ev": [0.2, 0.7, 1.2, 1.7, 2.2, 2.7, 3.2, 3.7], "epsilon_2": [0.0, 2.278, 8.304, 15.595, 19.208, 19.109, 16.673, 13.868]}, "each_cells_hse06_gap_between_levels_at_gamma_ev": [0.408, 0.71, 0.809, 0.817, 0.797, 0.98], "hse06_shift_of_the_spectrum_ev": 0.291, "each_cells_refractive_index": [4.492, 4.748, 4.531, 4.413, 4.973, 4.427], "notes_on_the_results": {"why_null": "Values of youngs_modulus_gpa and reuss_lower_bound_on_youngs_modulus_gpa that aren't known to be sound are left out.", "remarks": ["Cell 1 gave no response to a field. As VASP had left it, its gap in r²SCAN is under 0.25 eV, which is too narrow for a finite field.", "Cell 3 gave no response to a field. The electrons didn't reach self-consistency.", "Cell 4 gave no response to a field. The electrons didn't reach self-consistency.", "HSE06's highest filled and lowest empty levels at Γ may be a defect's.", "HSE06's shift is how much further apart it puts the six levels on each side of the gap, on average, than r²SCAN does.", "Tauc's line is fitted to the cells' mean r²SCAN spectrum of independent electrons, raised by HSE06's shift, where α is 100,000 to 400,000 cm⁻¹.", "The cells that have a spectrum have a mean density of 5.589 g/cm³.", "These cells' mean spectrum absorbs at the index's wavelength (α is about 20,000 cm⁻¹, before any cap), so that figure is the real part.", "The index depends on the place and the shape of its cut. With a linear ramp from 0.2 eV below the cut to 0.2 eV above it, in place of the cap, it would be 4.617."]}, "run_times": ["melt and quench on a learned NEP in LAMMPS, and an anneal on PET-MAD-S 1.6, 6 runs (100 atoms): 1,112 to 1,157 s each on 4 vCPUs (AMD EPYC).", "r²SCAN+rVV10 relaxation in our DFT code, 6 runs (100 atoms): 96 to 153 s each on 8 vCPUs (AMD EPYC).", "r²SCAN optical spectrum and HSE06 levels in our DFT code, 6 runs (100 atoms): 135 to 497 s each on 16 vCPUs (AMD EPYC, Intel Xeon)."]}